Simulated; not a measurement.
{"formula": "YSb", "space_group": "Fm-3m", "property": "the elastic constants, and the bulk, shear and Young's moduli", "method": {"name": "small strains, starting from the crystal as relaxed in r²SCAN+D3", "program": "our DFT code", "run_in": "r²SCAN+D3", "as_run": ["Our DFT code strained the relaxed crystal, in r²SCAN+D3."], "in_general": "The cell is strained slightly along each independent direction, its atoms are relaxed, and the elastic constants are read from the stresses, in the ground state's own method and magnetic order. The moduli are Hill's means for a dense polycrystal at 0 K. They say how a perfect crystal gives at first, and nothing of when it yields or breaks. Our DFT code, VASP or ABINIT gives the forces and stresses, and our own scripts fit the constants to them. Outside our DFT code they also relax the atoms, and they correct VASP's stress for its cutoff."}, "notes": ["Our DFT code strained the relaxed crystal, in r²SCAN+D3."], "structure": {"cell": {"a": 6.174}, "sites": [["Y", "4a", 0, 0, 0], ["Sb", "4b", 0.5, 0.5, 0.5]], "relaxed_in": "r²SCAN+D3", "starting_structure": "a measured one from the Crystallography Open Database"}, "values": {"bulk_modulus_in_GPa": 66, "shear_modulus_in_GPa": 42, "Young's_modulus_in_GPa": 103}, "notes_on_the_results": {"notes": ["Elastic constants in GPa (atoms relaxed under strains of about 2%): C₁₁ = 162, C₁₂ = 18.2, C₄₄ = 28.4.", "A polycrystal, by Hill's mean: bulk modulus 66.1 GPa, shear modulus 41.6 GPa, Young's modulus 103 GPa, Poisson's ratio 0.24."]}, "run_times": {"this_calculation": ["Our DFT code, r²SCAN+D3 relaxation in a fixed cell for the elastic constants, 2 runs (2 atoms, 19×19×19 k-mesh, 1 step): 7 to 8 s each on 16 vCPUs (AMD EPYC)."]}}